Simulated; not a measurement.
{"formula": "Sn2IF3", "space_group": "C222_1", "property": "Pockels effect", "method": {"name": "r²SCAN perturbation theory for χ⁽²⁾, the Raman tensors, the Born charges and the vibrations at Γ, in a clamped cell at 0 K and at low optical frequency", "program": "The DFT code, with our own scripts for combining those by Veithen, Gonze and Ghosez's formula", "known_error": "In our tests on ten bulk crystals with gaps over 1.5 eV in r²SCAN, a main entry was typically 16% from the measured one and 0.6 to 1.3 times it, but three or four times off against films of AlN and GaN, and other entries were rougher."}, "notes": ["r is in Voigt's notation, with x, y and z along a, b and c. Symmetry gives the entries that aren't listed, and all change sign in the inverted crystal.", "Each largest value is over all polarisations of the light and directions of the field. The field's sense, which isn't given, is the one that makes r positive, and its parts' signs follow that.", "A field E changes the refractive index n by −n³rE/2.", "The values leave out spin–orbit coupling.", "The remaining notes are on the crystal's structure and ground state.", "The gap of a halide in r²SCAN is typically 25 to 35% too narrow, by our tests.", "With spin–orbit coupling a gap in r²SCAN is usually too narrow, so it needn't be nearer the real one than the gap without."], "values": {"largest_r_pm_per_V": 2.96, "largest_n3r_pm_per_V": 26.4, "largest_n3r_over_the_permittivity_along_the_field_pm_per_V": 0.65, "of_the_largest_r": {"light_polarised": "at θ = 45° from z and φ = 90° from x", "field": "along a", "electrons_part_pm_per_V": 0.07, "ions_part_pm_per_V": 2.89, "clamped_permittivity_along_the_field": 43.5, "vibrations_that_give_most": [{"frequency_cm-1": 102, "part_pm_per_V": 1.34, "kinetic_energy": "67% on F and 28% on Sn"}, {"frequency_cm-1": 43, "part_pm_per_V": 1.29, "kinetic_energy": "67% on I and 33% on Sn"}, {"frequency_cm-1": 55, "part_pm_per_V": 0.76, "kinetic_energy": "70% on Sn and 25% on I"}]}, "of_the_largest_n3r_over_the_permittivity": {"light_polarised": "at θ = 42° from z and φ = 64° from x", "field": "at θ = 89° from z and φ = −129° from x", "refractive_index": 2.095, "r_pm_per_V": 1.96, "electrons_part_pm_per_V": 0.05, "ions_part_pm_per_V": 1.9, "clamped_permittivity_along_the_field": 27.6, "vibrations_that_give_most": [{"frequency_cm-1": 102, "part_pm_per_V": 0.76, "kinetic_energy": "67% on F and 28% on Sn"}, {"frequency_cm-1": 43, "part_pm_per_V": 0.73, "kinetic_energy": "67% on I and 33% on Sn"}]}, "r_pm_per_V": {"r41": -2.96, "r52": -0.85, "r63": 0.03}, "electrons_parts_pm_per_V": {"r41": -0.07, "r52": -0.05, "r63": -0.06}, "ions_parts_pm_per_V": {"r41": -2.89, "r52": -0.8, "r63": 0.09}, "refractive_indices_for_light_polarised": {"along a": 2.194, "along b": 1.989, "along c": 2.16}}, "structure": {"cell": {"a": 4.418, "b": 14.121, "c": 9.008}, "sites": [["Sn", "8c", 0.0528, 0.141, 0.0382], ["I", "4b", 0, 0.4989, 0.25], ["F", "4b", 0, 0.2068, 0.25], ["F", "8c", -0.0079, 0.2884, 0.9591]], "relaxed_in": "r²SCAN", "starting_structure": "a calculated one from the Materials Project"}, "ground_state": {"method": "r²SCAN", "program": "dft", "energy_above_hull_meV_per_atom": 0, "magnetic_order": "none"}, "notes_on_the_results": {"notes": ["The electrons' response keeps r²SCAN's own gap, which is about 2.9 eV on its k-mesh, though a mesh can miss the band edges. The cell is clamped, as above its acoustic resonances, so the part that a piezoelectric strain adds is left out.", "The product n³r is largest for about the same light and field as r."]}, "run_times": {"this_property": ["r²SCAN DFPT Raman tensors and χ⁽²⁾ with their ground state (12 atoms, 12 k-points, 192-point k-mesh for the density and further k-points of its own for the field's response): 2.3 min on 16 vCPUs (AMD EPYC).", "r²SCAN DFPT Γ-point phonons, permittivity and Born charges with their ground state (12 atoms, 45 k-points, further k-points of its own for the field's response): 42 s on 16 vCPUs (AMD EPYC).", "r²SCAN DFPT Γ-point phonons with their ground state (12 atoms, 144 k-points): 59 s on 16 vCPUs (AMD EPYC).", "Together these used 64 vCPU-minutes."]}}